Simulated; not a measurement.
{"formula": "Ti2MnPt9", "space_group": "P4/mmm", "property": "electric field gradients and quadrupole couplings", "method": {"name": "r²SCAN", "program": "dft", "known_error": "These runs use the DFT code's usual PAW data, as the ground state did."}, "notes": ["The gradients are for atoms at rest. Vzz is the tensor's principal value of largest size. A coupling is the size of eQVzz/h, for the isotope's tabulated quadrupole moment Q (Stone, IAEA, INDC(NDS)-0833, 2021). A site's number counts its element's sites in the structure's order.", "Spin–orbit coupling is left out, which can move the gradients at and beside Pt. In our tests it moved some heavy elements' by next to nothing, and Bi's in Bi₂Se₃ by over half.", "The gradients are those of the magnetic state, whose order, uneven filling of the orbitals or slight distortion can give a site a gradient or an asymmetry that the structure's symmetry forbids. Where it makes a site's atoms differ, the largest is given. An NQR line leaves out the hyperfine field of that order, which would split it.", "The remaining notes are on the crystal's structure and ground state.", "r²SCAN can give a metal moments that are too large, or that the real one lacks, and can choose the wrong order."], "caution": "Some of these results are doubtful; see the notes after them.", "values": {"sites": {"Ti": {"Vzz_1e21_V_per_m2": -0.2, "asymmetry": 0.01, "isotope": "49Ti", "quadrupole_coupling_size_MHz": 1.21, "highest_NQR_line_MHz": 0.259}, "Mn": {"Vzz_1e21_V_per_m2": 0.91, "asymmetry": 0.11, "isotope": "55Mn", "quadrupole_coupling_size_MHz": 7.29, "highest_NQR_line_MHz": 2.18}, "Pt1": {"Vzz_1e21_V_per_m2": -1.65, "asymmetry": 0.09, "Vzz_axis": "along c"}, "Pt2": {"Vzz_1e21_V_per_m2": -5.44, "asymmetry": 0.25, "Vzz_axis": "at right angles to c"}, "Pt3": {"Vzz_1e21_V_per_m2": -7.02, "asymmetry": 0.02, "Vzz_axis": "along c"}, "Pt4": {"Vzz_1e21_V_per_m2": -5.87, "asymmetry": 0.16, "Vzz_axis": "at right angles to c"}}}, "structure": {"cell": {"a": 3.92, "c": 11.743}, "sites": [["Ti", "2g", 0, 0, 0.3286], ["Mn", "1a", 0, 0, 0], ["Pt", "1c", 0.5, 0.5, 0], ["Pt", "2e", 0, 0.5, 0.5], ["Pt", "2h", 0.5, 0.5, 0.3349], ["Pt", "4i", 0, 0.5, 0.1703]], "relaxed_in": "r²SCAN", "starting_structure": "a calculated one from the Alexandria database"}, "ground_state": {"method": "r²SCAN", "program": "dft", "energy_above_hull_meV_per_atom": 0, "magnetic_order": "antiferromagnetic", "kind_of_order_is_decided_in_this_method": false}, "notes_on_the_results": {"notes": ["By Löwdin's projections in the DFT code, Pt2's d orbitals hold 8.96 electrons, and dxy + dx²−y² − (dxz + dyz)/2 − dz² is +0.04, with z along the axis of Vzz; Pt3's d orbitals hold 8.94 electrons, and dxy + dx²−y² − (dxz + dyz)/2 − dz² is +0.02, with z along the axis of Vzz; Pt4's d orbitals hold 8.97 electrons, and dxy + dx²−y² − (dxz + dyz)/2 − dz² is +0.05, with z along the axis of Vzz. These counts move charge from anions to cations, so they compare only between sites with like neighbours, and to about 0.03 electron. A positive imbalance makes Vzz more positive, but uneven p orbitals, which aren't counted, often outweigh it.", "The gradient at Pt1, Pt2, Pt3 and Pt4 is what is left of large parts that cancel.", "At Ti and Mn, a coarser mesh of k-points may change the gradient by up to a quarter, or by 0.04 × 10²¹ V/m² where it is small.", "We haven't compared a gradient at Pt1, Pt2, Pt3 and Pt4 with measurement, so the known error doesn't cover it.", "The remaining notes are on the crystal's structure and ground state.", "The magnetic order is undecided, since the lowest states are too close to rank with confidence."]}, "run_times": {"this_property": ["r²SCAN single point with electric field gradients (24 atoms, 528 k-points, spin-polarised): 2.9 min on 16 vCPUs (Intel Xeon).", "r²SCAN single point with electric field gradients on a coarser k-mesh as a check (24 atoms, 270 k-points, spin-polarised): 3.2 min on 16 vCPUs (Intel Xeon).", "r²SCAN single point (24 atoms, 300 k-points, spin-polarised): 86 s on 16 vCPUs (AMD EPYC).", "Together these used 2.0 vCPU-hours."]}}